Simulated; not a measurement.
{"conductor": "Mo (bcc)", "boundary": "Σ9 (114)[1-10] symmetric tilt boundary", "disorientation_deg": 38.9, "guest": "S", "series": ["The resistance that guests add to the Σ9 (114)[1-10] symmetric tilt boundary of Mo (bcc)", "The resistance that S adds to conductors' grain boundaries"], "method": "Landauer transmission at zero bias between two semi-infinite perfect crystals, from plane-wave PAW DFT in our DFT code, in r²SCAN, PBEsol and LAK (the meta-GGA of Lebeda, Aschebrock and Kümmel), all on one structure. The junction's potential comes from a slab of 67 atoms, with about 15 Å or more of each crystal, k-points that span 38 Å or more, a Gaussian smearing of 0.1 eV and no search for lower electronic states. Each crystal's potential comes from a bulk run of its own. The plane waves fade out smoothly around 450 eV in r²SCAN, 300 eV in PBEsol and 570 eV in LAK. The conductance per area, G, is averaged over the electrons' energies at 300 K, with the atoms at rest, and is summed over 1,137 inequivalent k-points in r²SCAN, which the program refined. With G₁ and G₂ the perfect crystals' ballistic conductances, the specific resistance is 1/G − (1/G₁ + 1/G₂)/2, a formula that takes the arriving electrons' directions to be randomised. 1 fΩ m² is 10⁻¹⁵ Ω m². Those sizes and methods are of the cell with 4.75 guests per nm². The clean boundary has the same cutoffs, in its own repeat.", "structure_found_by": "The clean boundary is flat, ordered and at 0 K. 4,079 trials on interatomic potentials, ranked by the learned potential PET-MAD, proposed its forms. r²SCAN relaxed the best in a periodic bicrystal, whose boundaries are about 14 Å apart, and this is the lowest that ended soundly, or the simplest that ties with it. It was then set between two perfect crystals at r²SCAN's lattice, which were held at the offset of that bicrystal's grains, and r²SCAN relaxed the 20 Å between them again, in a slab with about 7 Å or more of each. At 1.19 guests per nm², a learned potential proposed the guest's sites, r²SCAN relaxed 6 of them, and the lowest sound one was taken. Each denser cell starts from that site in a smaller repeat, with no new search, so it needn't be the lowest form at its coverage, and whether it would form wasn't calculated. Every cell was relaxed as a bicrystal with guests at one of its two boundaries, whose grains could part and slide, and then between perfect crystals as the clean one was. The guests are an ordered array, and not a random one. The dilute guest had no moment over 0.1 μB, so no cell has spin.", "tests": "On 15 ordered grain boundaries in 11 conductors, 25 Å of each crystal in the slab changed the resistance by at most 0.5%. Relaxing a region about 10 Å thicker around each of those boundaries changed its resistance by at most 2%. As a second code, SIESTA with TBtrans repeated 200 of our smaller ordered boundaries in PBEsol, on the same structures and by the same formula. Of those, 95 had a guest, and 183 were drawn at random. It gave no result on 2 more. Our DFT code's whole resistance differed from SIESTA's by a median 1.3%, and by at most 20%. In seven null tests, in which the guest was the host's own atom in a shaken supercell, the resistance came within 1.5% of the clean boundary's, and our margin for a real change is twice that. Without the refined run, what the guests add in the main method moved by a median 0.2% of the clean boundary's resistance, and by at most 3%, in 51 cells of 19 cases. A null test at copper's coherent twin was then 3.6% off, so without that run the margin is 7% at a boundary that reflects under a tenth.", "lab_check": "We found no usable measurement of what a known amount of an impurity adds to a boundary's resistance. On elemental metals' clean boundaries this method missed its lab check, as in earlier studies, since real polycrystals resisted up to several times as much.", "the_dilute_site": {"about": "In r²SCAN, PBEsol and RPBE, on r²SCAN's structures, scaled to each method's lattice, at a fixed length and at 0 K. A negative energy favours the boundary over the guest's lowest site in the bulk. In 20 tests, twice the area moved such an energy by about 0.04 eV on average (3 to 6% of the mean size), and by 0.2 eV at most. The lab check above isn't of these energies.", "sort": "an added atom", "distance_from_the_boundary's_plane_A": 0.09, "segregation_energy_eV": {"r²SCAN": -2.85, "PBEsol": -2.54, "RPBE": -2.55}}, "by_coverage": [{"guests_per_nm2": 1.19, "guests'_spacing_along_their_rows_and_between_those_A": [8.9, 9.4], "doubts": ["Some of these results are doubtful; see the notes after them."], "results": {"r²SCAN": {"specific_resistance_fOhm_m2": 1.01, "conductance_per_fOhm_m2": 0.548, "perfect_crystal's_ballistic_conductance_per_fOhm_m2": 1.23, "percent_of_channels_reflected": 55.4, "program's_estimate_of_the_k_sum's_error_in_the_conductance_percent": 0.6}, "PBEsol": {"specific_resistance_fOhm_m2": 0.957, "conductance_per_fOhm_m2": 0.5733, "perfect_crystal's_ballistic_conductance_per_fOhm_m2": 1.27, "percent_of_channels_reflected": 54.8, "program's_estimate_of_the_k_sum's_error_in_the_conductance_percent": 0.6}, "LAK": {"specific_resistance_fOhm_m2": 1.08, "conductance_per_fOhm_m2": 0.5204, "perfect_crystal's_ballistic_conductance_per_fOhm_m2": 1.18, "percent_of_channels_reflected": 56.1, "program's_estimate_of_the_k_sum's_error_in_the_conductance_percent": 0.7}}, "clean_boundary's_specific_resistance_fOhm_m2": {"r²SCAN": 0.891, "PBEsol": 0.839, "LAK": 0.959}, "added_resistance_fOhm_m2": {"r²SCAN": 0.121, "PBEsol": 0.118, "LAK": 0.119}, "added_as_percent_of_the_clean": {"r²SCAN": 14, "PBEsol": 14, "LAK": 12}, "agreement": "All 3 methods with a value have it raise the resistance, by 12% to 14%.", "in_r²SCAN": {"guest's_neighbours_within_1.25_times_its_shortest_bonds_A": {"Mo": [2.35, 2.43, 2.43, 2.45, 2.46, 2.51, 2.63]}, "widening_over_the_clean_boundary_A": 0.13, "grains'_slide_from_the_start_A": 0.05, "largest_change_in_a_distance_under_3.5_A_from_the_start_A": 0.08, "guest's_Bader_charge_e": -1.17}, "notes_on_the_results": {"doubts": ["In r²SCAN and PBEsol and LAK this cell or the clean one lacks the second, refined self-consistent run, so their difference is less sure."]}}, {"guests_per_nm2": 2.37, "guests'_spacing_along_their_rows_and_between_those_A": [5.2, 8.1], "doubts": ["Some of these results are doubtful; see the notes after them."], "results": {"r²SCAN": {"specific_resistance_fOhm_m2": 1.03, "conductance_per_fOhm_m2": 0.5433, "perfect_crystal's_ballistic_conductance_per_fOhm_m2": 1.23, "percent_of_channels_reflected": 55.8, "program's_estimate_of_the_k_sum's_error_in_the_conductance_percent": 0.7}, "PBEsol": {"specific_resistance_fOhm_m2": 0.974, "conductance_per_fOhm_m2": 0.567, "perfect_crystal's_ballistic_conductance_per_fOhm_m2": 1.27, "percent_of_channels_reflected": 55.2, "program's_estimate_of_the_k_sum's_error_in_the_conductance_percent": 0.8}, "LAK": {"specific_resistance_fOhm_m2": 1.1, "conductance_per_fOhm_m2": 0.5145, "perfect_crystal's_ballistic_conductance_per_fOhm_m2": 1.18, "percent_of_channels_reflected": 56.5, "program's_estimate_of_the_k_sum's_error_in_the_conductance_percent": 0.7}}, "clean_boundary's_specific_resistance_fOhm_m2": {"r²SCAN": 0.891, "PBEsol": 0.839, "LAK": 0.959}, "added_resistance_fOhm_m2": {"r²SCAN": 0.136, "PBEsol": 0.135, "LAK": 0.14}, "added_as_percent_of_the_clean": {"r²SCAN": 15, "PBEsol": 16, "LAK": 15}, "agreement": "All 3 methods with a value have it raise the resistance, by 15% to 16%.", "in_r²SCAN": {"guest's_neighbours_within_1.25_times_its_shortest_bonds_A": {"Mo": [2.37, 2.46, 2.46, 2.46, 2.46, 2.51, 2.57]}, "widening_over_the_clean_boundary_A": 0.25, "grains'_slide_from_the_start_A": 0.12, "largest_change_in_a_distance_under_3.5_A_from_the_start_A": 0.16, "guest's_Bader_charge_e": -1.15}, "notes_on_the_results": {"doubts": ["In r²SCAN and PBEsol and LAK this cell or the clean one lacks the second, refined self-consistent run, so their difference is less sure."]}}, {"guests_per_nm2": 4.75, "guests'_spacing_along_their_rows_and_between_those_A": [4.5, 4.7], "doubts": ["Some of these results are doubtful; see the notes after them."], "results": {"r²SCAN": {"specific_resistance_fOhm_m2": 1.2, "conductance_per_fOhm_m2": 0.4965, "perfect_crystal's_ballistic_conductance_per_fOhm_m2": 1.23, "percent_of_channels_reflected": 59.6, "program's_estimate_of_the_k_sum's_error_in_the_conductance_percent": 0.8}, "PBEsol": {"specific_resistance_fOhm_m2": 1.16, "conductance_per_fOhm_m2": 0.5134, "perfect_crystal's_ballistic_conductance_per_fOhm_m2": 1.27, "percent_of_channels_reflected": 59.4, "program's_estimate_of_the_k_sum's_error_in_the_conductance_percent": 0.8}, "LAK": {"specific_resistance_fOhm_m2": 1.25, "conductance_per_fOhm_m2": 0.4766, "perfect_crystal's_ballistic_conductance_per_fOhm_m2": 1.19, "percent_of_channels_reflected": 59.8, "program's_estimate_of_the_k_sum's_error_in_the_conductance_percent": 0.8}}, "clean_boundary's_specific_resistance_fOhm_m2": {"r²SCAN": 0.891, "PBEsol": 0.839, "LAK": 0.959}, "added_resistance_fOhm_m2": {"r²SCAN": 0.31, "PBEsol": 0.319, "LAK": 0.296}, "added_as_percent_of_the_clean": {"r²SCAN": 35, "PBEsol": 38, "LAK": 31}, "agreement": "All 3 methods with a value have it raise the resistance, by 31% to 38%.", "in_r²SCAN": {"guest's_neighbours_within_1.25_times_its_shortest_bonds_A": {"Mo": [2.34, 2.36, 2.36, 2.43, 2.44, 2.48, 2.67]}, "widening_over_the_clean_boundary_A": 0.51, "grains'_slide_from_the_start_A": 0.38, "largest_change_in_a_distance_under_3.5_A_from_the_start_A": 0.72, "guest's_Bader_charge_e": -1.23}, "notes_on_the_results": {"doubts": ["From its start at the searched site the grains slid by 0.4 Å, and neighbours' distances changed by up to 0.7 Å. So the boundary has changed its form, and the added resistance includes that.", "In r²SCAN and PBEsol and LAK this cell or the clean one lacks the second, refined self-consistent run, so their difference is less sure."]}}], "the_boundary": {"about": "In r²SCAN, for the clean boundary in the periodic bicrystal. A bond joins atoms within 3.8 Å. An atom is disturbed if its neighbours lie, as a root mean square, over a tenth of the shortest bond from their places in either grain.", "lattice_constants_A": [3.151, 3.151, 3.151], "energy_J_m2": 2.092, "excess_volume_A3_per_A2": 0.28, "repeat's_area_A2": 21.1, "the_boundary's_plane_is": "no mirror or glide plane", "disturbed_atoms_per_nm2": 28.5, "net_bonds_missing_per_nm2": 14.2, "shortest_distances_A": {"bicrystal": {"Mo–Mo": 2.55}, "bulk": {"Mo–Mo": 2.73}}}, "structure_at_4.75_guests_per_nm2": {"guest's_place_among_the_atoms_between_counted_from_0": 14, "repeat_in_the_plane_A": [[4.4559, 0.0, 0.0], [-2.2279, 4.7262, 0.0]], "lower_crystal": {"fills_the_heights_below_A": 3.96, "vectors_A": [[-4.4559, 0.0, 0.0], [-2.2279, -4.7262, 0.0], [2.2279, 2.1005, 0.7426]], "atoms_A": [["Mo", -1.103, 3.711, 6.56]]}, "atoms_between_A": [["Mo", 3.352, 2.131, 4.325], ["Mo", 1.124, 4.229, 5.065], ["Mo", 1.125, 1.604, 5.809], ["Mo", -1.103, 3.702, 6.559], ["Mo", 3.353, 1.073, 7.306], ["Mo", 1.126, 3.172, 8.035], ["Mo", 1.127, 0.545, 8.78], ["Mo", -1.103, 2.643, 9.527], ["Mo", 3.353, 0.014, 10.27], ["Mo", 1.125, 2.147, 11.016], ["Mo", -1.092, 4.267, 11.678], ["Mo", 3.329, 1.601, 12.491], ["Mo", 1.16, 3.719, 13.33], ["Mo", 1.009, 0.96, 13.976], ["S", -1.003, 3.269, 14.15], ["Mo", 3.112, 1.293, 15.538], ["Mo", -1.462, 3.964, 16.341], ["Mo", 0.81, 1.822, 16.958], ["Mo", 0.797, 4.428, 17.72], ["Mo", 3.024, 2.355, 18.472], ["Mo", 0.792, 0.275, 19.218], ["Mo", 0.796, 2.887, 19.953], ["Mo", 3.024, 0.782, 20.673], ["Mo", -1.431, 3.405, 21.439], ["Mo", 0.795, 1.304, 22.183], ["Mo", 0.794, 3.931, 22.922], ["Mo", 3.023, 1.836, 23.661]], "upper_crystal": {"fills_the_heights_above_A": 24.032, "vectors_A": [[4.4559, 0.0, 0.0], [2.2279, 4.7262, 0.0], [-2.2279, -2.1005, 0.7426]], "atoms_A": [["Mo", 3.023, 0.791, 20.69]]}}, "run_times": ["r²SCAN relaxation between two leads, in our DFT code, 2 runs (44 to 45 atoms): 60 to 84 s each on 16 vCPUs (AMD EPYC).", "r²SCAN relaxation of a bicrystal and its third vector, in our DFT code (145 atoms): 190 s on 32 vCPUs (AMD EPYC).", "r²SCAN relaxation of a bicrystal and its third vector, in our DFT code (144 atoms): 19 s on one H200.", "r²SCAN relaxation between two leads, in our DFT code, 2 runs (89 to 177 atoms): 156 to 601 s each on 32 vCPUs (AMD EPYC, Intel Xeon).", "r²SCAN transmission in our DFT code (265 atoms): 508 s on one H100.", "PBEsol transmission in our DFT code (265 atoms): 558 s on one H100.", "LAK transmission in our DFT code (265 atoms): 580 s on one H100.", "r²SCAN transmission in our DFT code, 2 runs (66 to 67 atoms): 941 to 996 s each on 16 vCPUs (AMD EPYC, Intel Xeon).", "PBEsol transmission in our DFT code, 2 runs (66 to 67 atoms): 821 to 8,122 s each on 16 vCPUs (Intel Xeon).", "LAK transmission in our DFT code, 2 runs (66 to 67 atoms): 818 to 7,271 s each on 16 vCPUs (AMD EPYC, Intel Xeon).", "r²SCAN relaxation of a bicrystal and its third vector, in our DFT code, 4 runs (36 to 73 atoms): 40 to 102 s each on 16 vCPUs (AMD EPYC).", "r²SCAN transmission in our DFT code (133 atoms): 4,064 s on 32 vCPUs (Intel Xeon).", "PBEsol transmission in our DFT code (133 atoms): 2,279 s on 32 vCPUs (Intel Xeon).", "LAK transmission in our DFT code (133 atoms): 2,670 s on 32 vCPUs (AMD EPYC)."]}